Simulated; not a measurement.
{"material": "amorphous Sb₅₂Se₂₁Te₁₄S₁₃", "nominal_atomic_percent": {"S": 13.0, "Sb": 52.0, "Se": 21.0, "Te": 14.0}, "how_its_cells_were_made": "A learned potential (a NEP) cooled 6 melts of about 100 atoms (starting temperature 1200 K) at 0.7 K/ps, under 0.3 GPa, and another, PET-MAD, annealed them. VASP, in r²SCAN+rVV10 without spin, then relaxed each glass's atoms and volume at 0 K. The melts were cooled under a load, which was chosen to bring six trial glasses near their measured densities. So fast a quench leaves more disorder than a real glass has, and the composition may really crystallise or unmix.", "remarks": ["Some of these results are doubtful; see the notes after them."], "cell": "Number 4 of 5. One cell's values scatter about the glass's.", "atoms_in_the_cell": {"S": 13, "Sb": 52, "Se": 21, "Te": 14}, "structure": {"method": "A learned potential's quench, last relaxed in r²SCAN+rVV10 by our DFT code.", "cubic_cell_side_angstrom": 14.627, "positions_angstrom": {"S": [[11.31, 7.44, 8.01], [8.46, 0.68, 3.34], [6.15, 9.76, 1.13], [4.36, 10.91, 11.76], [10.54, 8.5, 4.84], [3.4, 3.13, 11.72], [11.83, 10.95, 1.28], [5.59, 0.74, 5.3], [8.57, 12.22, 1.19], [4.43, 12.99, 0.2], [12.92, 13.43, 6.65], [3.93, 8.21, 4.54], [0.21, 6.68, 5.09]], "Sb": [[14.27, 0.24, 12.4], [4.18, 11.08, 1.82], [4.25, 4.14, 5.21], [10.5, 8.06, 13.62], [4.71, 8.62, 12.63], [7.52, 13.82, 5.6], [3.65, 10.18, 6.41], [9.71, 11.06, 8.15], [1.43, 14.54, 1.33], [0.95, 11.19, 6.76], [6.37, 2.81, 6.74], [10.02, 9.2, 10.36], [12.25, 11.46, 12.82], [10.1, 4.34, 2.49], [2.22, 1.45, 3.82], [10.77, 13.09, 1.96], [8.98, 4.25, 14.44], [2.56, 3.92, 14.23], [7.74, 10.54, 2.88], [5.97, 12.42, 12.9], [11.84, 9.5, 6.75], [6.56, 2.7, 13.87], [1.07, 10.05, 10.9], [6.13, 9.93, 9.16], [5.33, 4.29, 10.26], [5.5, 6.73, 5.75], [9.43, 10.6, 12.77], [12.71, 5.38, 14.5], [11.2, 3.55, 12.66], [11.25, 0.05, 5.32], [6.84, 0.33, 9.81], [13.08, 6.24, 9.54], [7.94, 6.92, 14.21], [13.75, 3.82, 2.1], [14.22, 11.28, 1.82], [1.01, 8.22, 3.33], [4.4, 6.82, 1.44], [8.08, 3.02, 4.09], [0.06, 0.46, 7.03], [2.65, 7.63, 10.85], [0.59, 5.73, 13.04], [10.74, 14.48, 10.58], [12.81, 6.12, 3.76], [3.77, 14.2, 7.13], [4.06, 8.1, 8.37], [13.72, 4.56, 7.26], [1.68, 2.78, 9.95], [10.52, 5.57, 10.69], [9.51, 3.65, 8.72], [5.75, 3.96, 2.74], [6.6, 14.36, 1.73], [9.16, 7.0, 6.2]], "Se": [[14.1, 10.22, 4.24], [9.35, 0.46, 7.07], [8.53, 13.19, 10.87], [5.79, 12.02, 3.84], [7.32, 5.05, 8.28], [7.54, 6.48, 4.03], [7.4, 3.12, 11.39], [7.88, 0.5, 14.15], [13.58, 7.64, 1.76], [4.64, 5.56, 13.78], [4.59, 2.26, 8.75], [10.49, 12.31, 4.46], [14.3, 3.99, 11.33], [14.48, 1.96, 4.95], [13.98, 13.7, 2.68], [4.74, 1.73, 1.78], [0.23, 1.74, 14.54], [2.75, 12.1, 8.54], [4.95, 14.38, 11.48], [6.08, 13.11, 7.91], [11.62, 2.29, 2.25]], "Te": [[13.61, 8.89, 12.44], [2.71, 8.84, 0.14], [0.81, 12.61, 13.36], [10.67, 4.33, 6.19], [2.46, 13.36, 4.69], [7.61, 9.73, 6.7], [9.55, 7.95, 1.64], [2.22, 5.22, 2.3], [1.9, 4.85, 8.09], [12.38, 12.23, 10.02], [13.02, 2.17, 8.6], [7.5, 7.88, 10.49], [11.51, 14.57, 13.33], [14.54, 9.13, 8.47]]}}, "density": {"method": "The volume that VASP's r²SCAN+rVV10 gave after the learned potential's quench.", "known_error": "It was about 4% under the measured density in 32 chalcogenide glasses and films.", "g_per_cm3": 5.41}, "thermal_conductivity": {"method": "Calculated by the harmonic theory of Allen and Feldman, in r²SCAN+rVV10 without spin, by our plane-wave PAW DFT code. That relaxed the cell's atoms again at its volume, to 0.003 eV/Å, and found its force constants by perturbation theory, at 300 eV and Γ. They were interpolated to 4×4×4 wavevectors, with the long-ranged forces of the Born charges. A mode's diffusivity sums its couplings to the others by the heat flux, and we gave that sum's delta function a Gaussian's standard deviation of 0.33 meV, which is four spacings of the lower half of the modes. The modes have Bose–Einstein statistics, and the structure is frozen at every temperature. Anharmonicity, the long free paths of sound waves, any electrons' heat and a film's interfaces are left out.", "known_error": "It usually reads low, and it failed its check on changes. For about 35 chalcogenide glasses and films at room temperature, it gave a median of about 0.75 of the measured value, and 0.6 to 1.15 for eight in ten. Most bulk selenides read about 0.7, as did Ge₂Sb₂Te₅, the best-measured film, while one laboratory's films and two Te-rich glasses mostly read high. It followed the changes among bulk Ge–Ga–Se glasses, but among like tellurides it did worse than assuming none. Other temperatures are unchecked, and many such glasses soften or crystallise below 600 K.", "at_300_k_w_per_m_k": 0.159, "along_x_y_and_z_at_300_k_w_per_m_k": [0.163, 0.143, 0.17], "by_temperature_w_per_m_k": {"100 K": 0.146, "150 K": 0.153, "200 K": 0.156, "250 K": 0.158, "300 K": 0.159, "400 K": 0.16, "500 K": 0.16, "600 K": 0.16}}, "dielectric_response": {"method": "Perturbation theory in r²SCAN+rVV10 by our DFT code, on one shifted k-point, with the ions' part from the harmonic modes at Γ. One soft mode can dominate that part in a cell.", "known_error": "These weren't checked against measurements, and defect levels in a quenched cell's gap can inflate them. In 99 chalcogenide cells the electronic constant was a median 6% above that of a method in VASP, and the static one 9%. In this cell, the program warned that the k-points may be too few for this response.", "electronic_dielectric_constant": 15.8, "static_dielectric_constant": 38.4, "mean_born_charges_e": {"S": -2.62, "Sb": 2.28, "Se": -2.42, "Te": -2.39}}, "notes_on_the_results": {"remarks": ["1 of the 6 melts ended with crystallites or stacked layers, and is left out."]}, "run_times": ["r²SCAN+rVV10 relaxation, perturbation theory with a field and Allen–Feldman sums in our DFT code (100 atoms): 953 s on 16 vCPUs (AMD EPYC)."]}